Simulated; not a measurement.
{"material": "β-Al₀.₂₅Ga₁.₇₅O₃/β-Ga₂O₃ on β-AlGaO₃(001)", "family": "junctions of β-Ga₂O₃'s alloys", "design": {"substrate": "beta-AlGaO3", "face": "001", "first": "beta-Al0.25Ga1.75O3", "second": "beta-Ga2O3"}, "junction": "β-Al₀.₂₅Ga₁.₇₅O₃/β-Ga₂O₃ on β-AlGaO₃(001)", "structure": "β-gallia", "substrate": "β-AlGaO₃", "face": "(001)", "method": {"program": "dft", "version": "0.2.0 for most permittivities and relaxations of superlattices", "settings": "PAW at 520 eV. Each layer is relaxed in r²SCAN as a strained bulk crystal. Its band edges are those of a dielectric-dependent hybrid, which is PBE0 with its share of exact exchange set once to the inverse of the layer's electronic permittivity in r²SCAN. r²SCAN adds the shifts from a finer k-mesh and from spin–orbit coupling. The potentials at the atoms of an r²SCAN superlattice line up the two layers, whose middles are held while the interfaces relax, and the barriers are the mean of its two interfaces'."}, "check_against_measurements": {"summary": "The barrier for electrons was compared with 10 measured junctions of β-(Al,Ga)₂O₃ on β-Ga₂O₃ (Bhuiyan et al., 2020, 2021 and 2023; Wakabayashi et al., 2018), each a valence offset from photoemission plus measured gaps, with up to 52% Al, which was rounded to eighths. Its mean error was 0.07 eV in a value and 0.12 eV in a change between two junctions, but nine of the ten come from one laboratory and are uncertain by 0.15 to 0.2 eV, and four are on (100), which isn't offered here since its calculated value depends by up to 0.2 eV on where the alloy's cell is cut. The barrier for holes, on which the type of alignment rests, failed its check, and the face's effect, alloys with In or more Al, other substrates and the gaps are unchecked.", "properties": {"barrier for electrons": {"bar": "met", "least_change_taken_as_resolved": "0.2 eV"}}, "failed": {"barrier for holes": "an error in a change of 0.133 eV, against a bar of 0.06 and 0.125 for predicting no change"}}, "warnings": "An alloy is one small ordered cell, the interfaces are undoped, and the atoms don't vibrate. Whether a layer could be grown, or would relax its strain, separate or take another structure, is untested.", "definitions": "The barrier for electrons is the second layer's conduction edge less the first's, and that for holes is the first's valence edge less the second's. Of the four methods, the last is the result, and the only one that the check against measurements speaks of. The substrate only sets the lattice in the plane. Strain is positive under tension, against a lattice that in an alloy is interpolated linearly between calculated ones.", "barriers_from_the_first_layer_into_the_second_eV": {"r²SCAN": {"electrons": -0.177, "holes": 0.044}, "HSE06": {"electrons": -0.167, "holes": 0.049}, "dielectric-dependent hybrid": {"electrons": -0.199, "holes": 0.002}, "that hybrid with spin–orbit coupling": {"electrons": -0.199, "holes": 0.002}}, "calculated_alignment": "between straddling and staggered, as one barrier is under 0.1 eV", "layers": [{"material": "β-Al₀.₂₅Ga₁.₇₅O₃", "is_an_ordered_model_of_an_alloy": true, "strains_along_the_cell_vectors_in_the_plane_percent": [-1.37, -1.62], "principal_strains_in_the_plane_percent": [-1.62, -1.37], "strain_along_the_growth_percent": 0.94, "mean_bonds_A": {"Al–O": 1.929, "Ga–O": 1.981, "Ga–O in tetrahedra": 1.836}, "electronic_permittivity_r2scan": 3.65, "share_of_exact_exchange": 0.274, "orbitals_of_the_edges_r2scan": {"valence": {"O 2p": 0.985, "Ga 3d": 0.007}, "conduction": {"O 2s": 0.318, "O 2p": 0.027, "Al 3s": 0.038, "Ga 4s": 0.599, "Ga 4p": 0.018}}, "gap_eV": {"r²SCAN": 3.339, "HSE06": 4.48, "dielectric-dependent hybrid": 5.452, "that hybrid with spin–orbit coupling": 5.453}, "structure_before_relaxing_A": {"symbols": ["O", "O", "O", "O", "O", "O", "O", "O", "O", "O", "O", "O", "Al", "Ga", "Ga", "Ga", "Ga", "Ga", "Ga", "Ga"], "cell": [[12.031, 0.0, 0.0], [0.0, 2.974, 0.0], [-1.396402, 0.0, 5.668045]], "positions": [[1.831511, 0.0, 0.623485], [7.847011, 1.487, 0.623485], [5.608501, 0.0, 1.456688], [11.624001, 1.487, 1.456688], [9.339409, 0.0, 2.476936], [3.323909, 1.487, 2.476936], [1.295189, 0.0, 3.191109], [7.310689, 1.487, 3.191109], [5.026097, 0.0, 4.211357], [-0.989403, 1.487, 4.211357], [8.803087, 0.0, 5.04456], [2.787587, 1.487, 5.04456], [7.50199, 0.0, 1.779766], [1.48649, 1.487, 1.779766], [3.132608, 0.0, 3.888279], [9.148108, 1.487, 3.888279], [10.661948, 0.0, 1.161949], [4.646448, 1.487, 1.161949], [-0.027349, 0.0, 4.506096], [5.988151, 1.487, 4.506096]]}, "structure_after_relaxing_A": {"symbols": ["O", "O", "O", "O", "O", "O", "O", "O", "O", "O", "O", "O", "Al", "Ga", "Ga", "Ga", "Ga", "Ga", "Ga", "Ga"], "cell": [[12.031, 0.0, 0.0], [0.0, 2.974, 0.0], [-1.38668, 0.0, 5.66972]], "positions": [[1.859191, 0.0, 0.622023], [7.843946, 1.487, 0.685808], [5.672811, 0.0, 1.452948], [11.609738, 1.487, 1.4273], [9.294712, -0.0, 2.451747], [3.355022, 1.487, 2.488], [1.30005, -0.0, 3.183742], [7.293394, 1.487, 3.137815], [5.062936, 0.0, 4.249178], [-1.001716, 1.487, 4.218849], [8.733573, -0.0, 5.024054], [2.781501, 1.487, 5.059444], [7.482059, -0.0, 1.801814], [1.47298, 1.487, 1.79088], [3.18493, 0.0, 3.888677], [9.15258, 1.487, 3.850105], [10.596518, -0.0, 1.124283], [4.656239, 1.487, 1.156783], [0.015703, 0.0, 4.523424], [6.077036, 1.487, 4.560327]]}}, {"material": "β-Ga₂O₃", "is_an_ordered_model_of_an_alloy": false, "strains_along_the_cell_vectors_in_the_plane_percent": [-1.82, -2.14], "principal_strains_in_the_plane_percent": [-2.14, -1.82], "strain_along_the_growth_percent": 1.33, "mean_bonds_A": {"Ga–O": 1.98, "Ga–O in tetrahedra": 1.835}, "electronic_permittivity_r2scan": 3.76, "share_of_exact_exchange": 0.266, "orbitals_of_the_edges_r2scan": {"valence": {"O 2p": 0.986, "Ga 3d": 0.008}, "conduction": {"O 2s": 0.324, "O 2p": 0.01, "Ga 4s": 0.647, "Ga 4p": 0.019}}, "gap_eV": {"r²SCAN": 3.206, "HSE06": 4.362, "dielectric-dependent hybrid": 5.255, "that hybrid with spin–orbit coupling": 5.256}, "structure_before_relaxing_A": {"symbols": ["O", "O", "O", "O", "O", "O", "O", "O", "O", "O", "O", "O", "Ga", "Ga", "Ga", "Ga", "Ga", "Ga", "Ga", "Ga"], "cell": [[12.031, 0.0, 0.0], [0.0, 2.974, 0.0], [-1.403359, 0.0, 5.709155]], "positions": [[1.830745, 0.0, 0.628007], [7.846245, 1.487, 0.628007], [5.606713, 0.0, 1.467253], [11.622213, 1.487, 1.467253], [9.336369, 0.0, 2.494901], [3.320869, 1.487, 2.494901], [1.291272, 0.0, 3.214254], [7.306772, 1.487, 3.214254], [5.020928, 0.0, 4.241902], [-0.994572, 1.487, 4.241902], [8.796895, 0.0, 5.081148], [2.781395, 1.487, 5.081148], [7.499805, 0.0, 1.792675], [1.484305, 1.487, 1.792675], [3.127835, 0.0, 3.91648], [9.143335, 1.487, 3.91648], [10.660521, 0.0, 1.170377], [4.645021, 1.487, 1.170377], [-0.032881, 0.0, 4.538778], [5.982619, 1.487, 4.538778]]}, "structure_after_relaxing_A": {"symbols": ["O", "O", "O", "O", "O", "O", "O", "O", "O", "O", "O", "O", "Ga", "Ga", "Ga", "Ga", "Ga", "Ga", "Ga", "Ga"], "cell": [[12.031, 0.0, 0.0], [0.0, 2.974, 0.0], [-1.382557, 0.0, 5.715948]], "positions": [[1.880016, -0.0, 0.640642], [7.895516, 1.487, 0.640642], [5.603981, -0.0, 1.435672], [11.619481, 1.487, 1.435672], [9.356822, -0.0, 2.511267], [3.341322, 1.487, 2.511267], [1.29162, -0.0, 3.204681], [7.30712, 1.487, 3.204681], [5.044462, -0.0, 4.280275], [-0.971038, 1.487, 4.280275], [8.768426, -0.0, 5.075306], [2.752926, 1.487, 5.075306], [7.479839, -0.0, 1.81249], [1.464339, 1.487, 1.81249], [3.168603, -0.0, 3.903458], [9.184103, 1.487, 3.903458], [10.606939, -0.0, 1.134264], [4.591439, 1.487, 1.134264], [0.041503, 0.0, 4.581683], [6.057003, 1.487, 4.581683]]}}], "superlattice": {"thicknesses_A": {"β-Al₀.₂₅Ga₁.₇₅O₃": 14.2, "β-Ga₂O₃": 14.3}, "atoms_held": [1, 4, 7, 10, 13, 16, 19, 21, 23, 25, 26, 28, 31, 34, 37, 39, 41, 44, 46, 48, 51, 53, 54, 56, 58, 60, 63, 66, 69, 72, 75, 78, 80, 82, 85, 88, 91, 93, 95, 98], "structure_before_relaxing_A": {"symbols": ["O", "O", "O", "O", "O", "O", "O", "O", "O", "O", "O", "O", "O", "O", "O", "O", "O", "O", "O", "O", "O", "O", "O", "O", "O", "O", "O", "O", "O", "O", "Al", "Al", "Al", "Ga", "Ga", "Ga", "Ga", "Ga", "Ga", "Ga", "Ga", "Ga", "Ga", "Ga", "Ga", "Ga", "Ga", "Ga", "Ga", "Ga", "O", "O", "O", "O", "O", "O", "O", "O", "O", "O", "O", "O", "O", "O", "O", "O", "O", "O", "O", "O", "O", "O", "O", "O", "O", "O", "O", "O", "O", "O", "Ga", "Ga", "Ga", "Ga", "Ga", "Ga", "Ga", "Ga", "Ga", "Ga", "Ga", "Ga", "Ga", "Ga", "Ga", "Ga", "Ga", "Ga", "Ga", "Ga"], "cell": [[12.031, 0.0, 0.0], [0.0, 2.974, 0.0], [5.107908, 0.0, 28.46417]], "positions": [[1.859191, 0.0, 0.622023], [12.503511, 0.0, 6.291743], [11.116831, 0.0, 11.961463], [7.843946, 1.487, 0.685808], [6.457266, 1.487, 6.355528], [5.070586, 1.487, 12.025248], [5.672811, 0.0, 1.452948], [4.286131, 0.0, 7.122668], [2.899451, 0.0, 12.792388], [11.609738, 1.487, 1.4273], [10.223058, 1.487, 7.09702], [8.836378, 1.487, 12.76674], [9.294712, 0.0, 2.451747], [7.908032, 0.0, 8.121467], [6.521352, 0.0, 13.791187], [3.355022, 1.487, 2.488], [1.968342, 1.487, 8.15772], [12.612662, 1.487, 13.82744], [1.30005, 0.0, 3.183742], [11.94437, 0.0, 8.853462], [7.293394, 1.487, 3.137815], [5.906714, 1.487, 8.807535], [5.062936, 0.0, 4.249178], [3.676256, 0.0, 9.918898], [11.029284, 1.487, 4.218849], [9.642604, 1.487, 9.888569], [8.733573, 0.0, 5.024054], [7.346893, 0.0, 10.693774], [2.781501, 1.487, 5.059444], [13.425821, 1.487, 10.729164], [7.482059, 0.0, 1.801814], [6.095379, 0.0, 7.471534], [4.708699, 0.0, 13.141254], [1.47298, 1.487, 1.79088], [12.1173, 1.487, 7.4606], [10.73062, 1.487, 13.13032], [3.18493, 0.0, 3.888677], [1.79825, 0.0, 9.558397], [9.15258, 1.487, 3.850105], [7.7659, 1.487, 9.519825], [10.596518, 0.0, 1.124283], [9.209838, 0.0, 6.794003], [7.823158, 0.0, 12.463723], [4.656239, 1.487, 1.156783], [3.269559, 1.487, 6.826503], [13.913879, 1.487, 12.496223], [12.046703, 0.0, 4.523424], [10.660023, 0.0, 10.193144], [6.077036, 1.487, 4.560327], [4.690356, 1.487, 10.230047], [9.753038, 0.0, 17.672916], [8.370481, 0.0, 23.388864], [3.737538, 1.487, 17.672916], [14.385981, 1.487, 23.388864], [13.477003, 0.0, 18.467946], [12.094446, 0.0, 24.183894], [7.461503, 1.487, 18.467946], [6.078946, 1.487, 24.183894], [5.198844, 0.0, 19.543541], [15.847287, 0.0, 25.259489], [11.214344, 1.487, 19.543541], [9.831787, 1.487, 25.259489], [10.547199, 0.0, 14.521007], [9.164642, 0.0, 20.236955], [7.782085, 0.0, 25.952903], [4.531699, 1.487, 14.521007], [15.180142, 1.487, 20.236955], [13.797585, 1.487, 25.952903], [14.300041, 0.0, 15.596601], [12.917484, 0.0, 21.312549], [11.534927, 0.0, 27.028497], [8.284541, 1.487, 15.596601], [6.901984, 1.487, 21.312549], [5.519427, 1.487, 27.028497], [5.993005, 0.0, 16.391632], [4.610448, 0.0, 22.10758], [15.258891, 0.0, 27.823528], [12.008505, 1.487, 16.391632], [10.625948, 1.487, 22.10758], [9.243391, 1.487, 27.823528], [15.352861, 0.0, 18.844764], [13.970304, 0.0, 24.560712], [9.337361, 1.487, 18.844764], [7.954804, 1.487, 24.560712], [12.424182, 0.0, 15.219784], [11.041625, 0.0, 20.935732], [9.659068, 0.0, 26.65168], [6.408682, 1.487, 15.219784], [5.026125, 1.487, 20.935732], [15.674568, 1.487, 26.65168], [6.448961, 0.0, 18.166538], [5.066404, 0.0, 23.882486], [12.464461, 1.487, 18.166538], [11.081904, 1.487, 23.882486], [9.297082, 0.0, 15.898009], [7.914525, 0.0, 21.613957], [6.531968, 0.0, 27.329905], [3.281582, 1.487, 15.898009], [13.930025, 1.487, 21.613957], [12.547468, 1.487, 27.329905]]}, "structure_after_relaxing_A": {"symbols": ["O", "O", "O", "O", "O", "O", "O", "O", "O", "O", "O", "O", "O", "O", "O", "O", "O", "O", "O", "O", "O", "O", "O", "O", "O", "O", "O", "O", "O", "O", "Al", "Al", "Al", "Ga", "Ga", "Ga", "Ga", "Ga", "Ga", "Ga", "Ga", "Ga", "Ga", "Ga", "Ga", "Ga", "Ga", "Ga", "Ga", "Ga", "O", "O", "O", "O", "O", "O", "O", "O", "O", "O", "O", "O", "O", "O", "O", "O", "O", "O", "O", "O", "O", "O", "O", "O", "O", "O", "O", "O", "O", "O", "Ga", "Ga", "Ga", "Ga", "Ga", "Ga", "Ga", "Ga", "Ga", "Ga", "Ga", "Ga", "Ga", "Ga", "Ga", "Ga", "Ga", "Ga", "Ga", "Ga"], "cell": [[12.031, 0.0, 0.0], [0.0, 2.974, 0.0], [5.107908, 0.0, 28.46417]], "positions": [[1.868362, -0.0, 0.622217], [12.503511, 0.0, 6.291743], [11.11167, 0.0, 11.964901], [7.834916, 1.487, 0.683147], [6.457266, 1.487, 6.355528], [5.073775, 1.487, 12.030257], [5.666225, 0.0, 1.440565], [4.286131, 0.0, 7.122668], [2.903926, 0.0, 12.805069], [11.613244, 1.487, 1.431001], [10.223058, 1.487, 7.09702], [8.831561, 1.487, 12.771578], [9.2932, 0.0, 2.447898], [7.908032, 0.0, 8.121467], [6.526465, 0.0, 13.806343], [3.356587, 1.487, 2.486034], [1.968342, 1.487, 8.15772], [12.612893, 1.487, 13.829221], [1.301093, -0.0, 3.184038], [11.94437, 0.0, 8.853462], [7.290774, 1.487, 3.135568], [5.906714, 1.487, 8.807535], [5.06318, 0.0, 4.249131], [3.676256, 0.0, 9.918898], [11.028637, 1.487, 4.21933], [9.642604, 1.487, 9.888569], [8.733573, 0.0, 5.024054], [7.346226, -0.0, 10.696345], [2.781501, 1.487, 5.059444], [13.42951, 1.487, 10.732845], [7.476902, 0.0, 1.799863], [6.095379, 0.0, 7.471534], [4.717989, 0.0, 13.148765], [1.474926, 1.487, 1.789135], [12.1173, 1.487, 7.4606], [10.723206, 1.487, 13.13409], [3.185594, 0.0, 3.88679], [1.79825, 0.0, 9.558397], [9.152052, 1.487, 3.84681], [7.7659, 1.487, 9.519825], [10.60084, -0.0, 1.123235], [9.209838, 0.0, 6.794003], [7.819569, 0.0, 12.468375], [4.647849, 1.487, 1.143313], [3.269559, 1.487, 6.826503], [13.917581, 1.487, 12.499587], [12.046703, 0.0, 4.523424], [10.659628, -0.0, 10.194259], [6.077036, 1.487, 4.560327], [4.691629, 1.487, 10.231742], [9.745507, -0.0, 17.668075], [8.370481, 0.0, 23.388864], [3.742063, 1.487, 17.670858], [14.385981, 1.487, 23.388864], [13.477003, 0.0, 18.467946], [12.094473, 0.0, 24.175452], [7.461503, 1.487, 18.467946], [6.080568, 1.487, 24.185743], [5.198844, 0.0, 19.543541], [15.843721, -0.0, 25.255656], [11.214344, 1.487, 19.543541], [9.834047, 1.487, 25.261034], [10.552481, -0.0, 14.526688], [9.164642, 0.0, 20.236955], [7.788496, -0.0, 25.957283], [4.528616, 1.487, 14.488306], [15.180142, 1.487, 20.236955], [13.793037, 1.487, 25.956101], [14.308543, 0.0, 15.605108], [12.917484, 0.0, 21.312549], [11.549592, 0.0, 27.023566], [8.272662, 1.487, 15.583321], [6.901984, 1.487, 21.312549], [5.508588, 1.487, 27.018771], [5.986654, -0.0, 16.387687], [4.610448, 0.0, 22.10758], [15.242303, -0.0, 27.8174], [12.01236, 1.487, 16.393425], [10.625948, 1.487, 22.10758], [9.271025, 1.487, 27.836678], [15.352861, 0.0, 18.844764], [13.965057, -0.0, 24.562715], [9.337361, 1.487, 18.844764], [7.959719, 1.487, 24.563629], [12.43295, 0.0, 15.22593], [11.041625, 0.0, 20.935732], [9.671408, 0.0, 26.660612], [6.392183, 1.487, 15.213149], [5.026125, 1.487, 20.935732], [15.665893, 1.487, 26.643902], [6.44728, -0.0, 18.165477], [5.066404, 0.0, 23.882486], [12.466575, 1.487, 18.168299], [11.081904, 1.487, 23.882486], [9.289109, -0.0, 15.893732], [7.914525, 0.0, 21.613957], [6.522224, -0.0, 27.315405], [3.297874, 1.487, 15.889829], [13.930025, 1.487, 21.613957], [12.556099, 1.487, 27.355962]]}}, "run_times": ["r²SCAN relaxation of a strained layer in the DFT code, 2 runs (20 atoms): 19 to 33 s each on 16 vCPUs (AMD EPYC).", "r²SCAN bands and permittivity of a strained layer in the DFT code, 2 runs (20 atoms): 94 to 106 s each on 16 vCPUs (AMD EPYC).", "r²SCAN, HSE06, dielectric-dependent hybrid and spin–orbit levels of a strained layer in the DFT code, 2 runs (20 atoms): 106 to 113 s each on 16 vCPUs (AMD EPYC, Intel Xeon).", "r²SCAN relaxation of the superlattice (100 atoms): 69 s on 16 vCPUs (AMD EPYC)."]}